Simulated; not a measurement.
{"film": "amorphous Ga–Zn oxide (Ga:Zn = 1:2)", "defect": "an oxygen vacancy", "method": "Plane-wave PAW DFT in VASP 6.6.1, with the potentials In_d, Ga_d_GW, Zn, O and H, at 450 eV, in a periodic amorphous cell of about 72 metal atoms, made self-consistent at the one k-point (¼, ¼, ¼). Each run begins with a rough one in PBEsol, which in a charged cell gives a BRMIX warning, as it starts from neutral atoms. Every run is a single point at a structure that r²SCAN relaxed in our DFT code, in a cell that a learned potential had quenched. A defect's structure is a minimum from a search about one site. It needn't be the lowest there, nor its charge the stable one. The cell has one defect for about 100 O, and a uniform background cancels any charge. Its O are matched to the perfect film's by the least movement, which also names any vacant site, and a distance from the defect is from the nearest of that site and its H. r²SCAN and LAK are meta-GGAs, and HSE06 is a screened hybrid. A shift is a core electron's binding energy, as XPS sees it, less its element's mean in the perfect cell. An initial-state shift has no hole, and is that of the depth of r²SCAN's 1s level, for the metals too. A shift with the hole comes from the cost in total energy of taking an electron from one atom's O 1s, In 3d, Ga 2p or Zn 2p shell and out of the cell, while the valence electrons relax, without spin, and the atoms and the other core electrons are held. That cost less the 1s level's depth is set against its mean over eight O, or two atoms of that metal, drawn at random from the perfect cell, and the difference is added to the initial-state shift. A defect's cell is aligned with the perfect one on the levels of the half of the atoms that lie furthest from the defect. The atoms described are any hydroxyl's O, the nearest metal to any H on metal and, where electrons are trapped, the nearby metal or pair of metals whose spheres gain most s electrons in r²SCAN. Beside an H, those must also match the metals that hold the electrons in our DFT code. If that leaves no O or no metal, the most changed one is added, which is that within 4 Å whose 1s level the defect moves most, up or down. In, Ga and Zn count as bonded to O within 2.65, 2.35 and 2.5 Å, and to H within 2.45, 2.2 and 2.25, and H to O within 1.3.", "film's_making": "The film is modelled by 7 cubic, periodic and stoichiometric cells of 156 atoms, with no surface and no hydrogen of their own. A learned potential cooled each from a melt, at 30 K/ps from 1,900 to 700 K, at no pressure. Most compositions were cooled more slowly, but those like this one then tend to crystallise. 1 more of this film's cells was dropped for beginning to crystallise. r²SCAN relaxed the cells to zero pressure, though a cube keeps a shear stress of about 1 GPa, and aged them: it put a vacancy (neutral, and +2) or a proton at each O, or a hydride beside each metal atom, relaxed, undid that and relaxed again, and kept any form that was over 0.04 eV lower with no O–O or metal–metal bond. A wider search can still find lower ones. A sputtered or ALD film isn't made so, and its structure may differ.", "known_errors": "An initial-state shift can have the wrong sign beside a defect: in our first 450 or so defects, r²SCAN's hole added 0.4 to 1.0 eV at a hydroxyl, and took 0.3 to 1.0 eV from a metal with trapped electrons, 0.2 ± 0.1 from a hydride's metal and 0.1 ± 0.2 from an O beside a vacancy. Beside a charged defect that was alone, with no free carriers, the shifts would be roughly 0.2 eV higher for each positive charge and lower for each negative one, which can be 100% of them, and that isn't added. The few drawn atoms leave the zero of the shifts with a hole unsure by about 0.04 eV, or 8% of a shift of 0.5 eV. In five defects' cells, a cutoff of 600 eV or four k-points moved r²SCAN's shifts by at most 0.01 eV, or 2% of their mean size. Between gases, such shifts were within about 5% of those of PySCF with all electrons, though each metal had only two or three gases. No larger cell was tried, and no second code has repeated a film.", "lab_check": "Against hydroxyls' measured O 1s shifts in eight crystalline hydroxides and oxyhydroxides, r²SCAN's were 14% (0.16 eV) off on average, mostly too small, which passes our bar of 25%. LAK's and HSE06's were 12% off. In amorphous InGaZnO₄, ZnGa₂O₄ and ZnAl₂O₄, seven separations of O 1s from a metal's line, less the same in that metal's own oxide, were 92% (0.23 eV) off in r²SCAN, which misses that bar, though the sources themselves scatter by 0.1 to 0.3 eV. The shifts of metal–metal bonds in GaSe and InSe had the right sign and were 33% too small, but are too few for a test. No shift at a vacancy or a hydride was checked.", "series": "XPS shifts: oxygen vacancies in amorphous Ga–Zn oxide (Ga:Zn = 1:2)", "cell": {"name": "cell 1, site 123", "atoms_with_no_defect": "Ga24 Zn48 O84", "side_Å": 12.56, "film's_density_g/cm³": 5.14}, "charge": "+2", "metals_about_the_vacant_site_in_the_perfect_film": "GaZn3", "atoms_within_4_Å_of_the_defect_or_described_below,_by_their_numbers_in_this_cell,_xyz_in_Å": "the vacant site: 0.00 0.00 0.00; Ga 15: 0.55 -1.51 1.34; O 93: -0.81 -0.41 2.01; Zn 33: -1.48 -0.50 -1.59; Zn 59: -0.40 1.40 1.86; O 94: 0.07 -0.23 -2.50; O 116: 2.20 -0.65 1.22; O 84: 0.82 -2.74 -0.05; Zn 66: 2.96 0.83 0.19; O 133: -3.04 -0.10 -0.69; Zn 42: 1.10 1.36 -2.60; O 115: 2.22 1.98 -1.10; O 128: -2.22 2.06 1.41; O 86: 0.87 2.68 1.91; O 77: -1.58 -2.72 -1.66; Zn 30: -3.31 -1.34 0.80; Ga 23: 0.18 -3.38 -1.65; O 103: -2.16 -2.82 1.29; O 131: 0.47 -2.70 2.75", "about_this_form": ["A wider search in r²SCAN has since found a lower form at this site and charge."], "atoms": [{"line": "O 1s of atom 93", "is": "the most changed O within 4 Å", "neighbours_(and_how_many_O_each_metal_has)": "Zn at 1.86 Å (3 O), Ga at 1.87 Å (4 O), Ga at 1.97 Å (4 O)", "from_the_defect_Å": 2.21, "in_the_perfect_film": "Ga at 1.86 Å (4 O), Zn at 1.95 Å (4 O), Ga at 2.12 Å (5 O), Zn at 2.15 Å (4 O)", "moved_from_there_Å": 0.46, "initial-state_shift_in_r²SCAN_eV": 0.67, "of_which_the_change_from_the_perfect_film_eV": 0.81, "shift_with_the_hole_eV": {"r²SCAN": 0.61, "LAK": 0.63, "HSE06": 0.67}}, {"line": "Zn 2p of atom 33", "is": "the most changed metal within 4 Å", "neighbours": "O at 1.82, 1.84 and 2.23 Å; nearest metal Zn at 3.05 Å", "from_the_defect_Å": 2.23, "in_the_perfect_film": "O at 1.89, 1.93, 1.96 and 2.45 Å; nearest metal Zn at 3.13 Å", "moved_from_there_Å": 0.3, "initial-state_shift_in_r²SCAN_eV": 1.39, "of_which_the_change_from_the_perfect_film_eV": 1.16, "shift_with_the_hole_eV": {"r²SCAN": 1.09, "LAK": 1.09, "HSE06": 1.13}}], "other_atoms_within_4_Å": {"columns": "the atom (and its neighbours), its distance from the defect in Å, its initial-state shift in r²SCAN, and the change in that from the perfect film, in eV", "rows": ["Ga 15 (4 O, was 5 O) 2.09 0.57 0.42", "Zn 59 (3 O, was 4 O) 2.36 0.79 0.83", "O 94 (Zn3) 2.51 0.04 0.57", "O 116 (GaZn3) 2.60 0.65 0.48", "O 84 (Ga2Zn) 2.86 0.49 0.40", "Zn 66 (4 O) 3.08 0.33 0.07", "O 133 (Zn4) 3.12 0.31 0.38", "Zn 42 (4 O) 3.14 -0.25 0.00", "O 115 (Zn4) 3.17 -0.21 -0.04", "O 128 (Zn4) 3.34 0.02 -0.11", "O 86 (Zn3, was Zn4) 3.41 -0.49 -0.14", "O 77 (Ga2Zn2) 3.55 0.82 0.17", "Zn 30 (4 O) 3.66 0.15 0.29", "Ga 23 (4 O) 3.77 0.58 0.18", "O 103 (GaZn2) 3.78 -0.21 0.29", "O 131 (Ga2Zn2) 3.88 0.10 0.09"]}, "initial-state_shifts_in_r²SCAN_of_the_cell's_83_O": {"mean_change_from_the_perfect_film_of_the_11_within_4_Å_eV": 0.26, "greatest_eV": {"here": 1.02, "at_the_same_sites_in_the_perfect_film": 1.04}, "number_over_+0.8_eV": {"here": 4, "at_the_same_sites_in_the_perfect_film": 3}}, "rough_addition_to_the_shifts_beside_the_defect_if_it_were_alone,_with_no_background_or_free_carriers,_as_a_point_charge_in_the_film's_calculated_static_permittivity_eV": 0.51, "mean_seconds_for_one_hole_on_16_vCPUs,_with_the_last_two_starting_from_r²SCAN's_orbitals": {"the start in PBEsol": 204, "r²SCAN": 336, "LAK": 321, "HSE06": 2480}, "run_times": ["r²SCAN ground state, with core levels and field gradients, in VASP, 2 runs (155 to 156 atoms): 421 to 458 s each on 16 vCPUs (AMD EPYC, Intel Xeon).", "single points with a core hole in r²SCAN, then LAK, then HSE06, in VASP, 2 runs (155 atoms): 2,936 to 3,749 s each on 16 vCPUs (AMD EPYC, Intel Xeon).", "LAK ground state, with core levels and field gradients, in VASP (155 atoms): 427 s on 16 vCPUs (Intel Xeon).", "HSE06 ground state, with core levels and field gradients, in VASP (155 atoms): 2,463 s on 16 vCPUs (Intel Xeon)."]}